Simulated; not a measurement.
{"formula": "CaCoP", "space_group": "P4/nmm", "property": "electric field gradients and quadrupole couplings", "method": {"name": "r²SCAN+rVV10", "program": "dft", "known_error": "In our tests on 74 crystals, none a known magnet or with a U, 83 quadrupole couplings lay typically 10% from the measured ones, but small ones can be far off, and in four salts with nearly degenerate d orbitals Fe's Mössbauer splittings were mostly 1.6 to 3 times too large."}, "notes": ["The gradients are for atoms at rest. Vzz is the tensor's principal value of largest size. A coupling is the size of eQVzz/h, for the isotope's tabulated quadrupole moment Q (Stone, IAEA, INDC(NDS)-0833, 2021).", "The gradients are those of the magnetic state, whose order, uneven filling of the orbitals or slight distortion can give a site a gradient or an asymmetry that the structure's symmetry forbids. Where it makes a site's atoms differ, the largest is given. An NQR line leaves out the hyperfine field of that order, which would split it.", "The remaining notes are on the crystal's structure and ground state.", "r²SCAN puts the magnetic metals Cr, Fe and Co too low in energy beside many of their compounds, so one that has been made can seem unstable, most of all where that element is among its competing phases.", "r²SCAN+rVV10 can give a metal moments that are too large, or that the real one lacks, and can choose the wrong order."], "caution": "Some of these results are doubtful; see the notes after them.", "structure": {"origin_choice": 2, "cell": {"a": 3.755, "c": 7.96}, "sites": [["Ca", "2c", 0.25, 0.25, 0.3029], ["Co", "2a", 0.75, 0.25, 0], ["P", "2c", 0.25, 0.25, 0.8533]], "relaxed_in": "r²SCAN+rVV10", "starting_structure": "a calculated one from the Alexandria database"}, "values": {"sites": {"Ca": {"Vzz_1e21_V_per_m2": -0.99, "asymmetry": 0.0, "isotope": "43Ca", "quadrupole_coupling_size_MHz": 0.982, "highest_NQR_line_MHz": 0.21}, "Co": {"Vzz_1e21_V_per_m2": -1.57, "asymmetry": 0.0, "Vzz_axis": "along c", "isotope": "59Co", "quadrupole_coupling_size_MHz": 15.9, "highest_NQR_line_MHz": 3.41}, "P": {"Vzz_1e21_V_per_m2": 1.2, "asymmetry": 0.0}}}, "ground_state": {"method": "r²SCAN+rVV10", "program": "dft", "energy_above_hull_meV_per_atom": 97, "magnetic_order": "ferromagnetic", "kind_of_order_is_decided_in_this_method": false}, "notes_on_the_results": {"notes": ["By Löwdin's projections, Co's d orbitals hold 8.01 electrons, and dxy + dx²−y² − (dxz + dyz)/2 − dz² is −0.14, with z along the axis of Vzz. These counts move charge from anions to cations, so they compare only between sites with like neighbours, and to about 0.03 electron. A positive imbalance makes Vzz more positive, but uneven p orbitals, which aren't counted, often outweigh it.", "At Ca and P, a coarser mesh of k-points may change the gradient by up to a quarter, or by 0.04 × 10²¹ V/m² where it is small.", "The remaining notes are on the crystal's structure and ground state.", "The magnetic order is undecided, since the lowest states are too close to rank with confidence."]}, "run_times": {"this_property": ["r²SCAN+rVV10 single point with electric field gradients, 2 runs (6 atoms, spin-polarised): 31 s (1,620 k-points) and 37 s (3,388 k-points) on 16 vCPUs (AMD EPYC).", "r²SCAN+rVV10 single point (6 atoms, 800 k-points, spin-polarised): 46 s on 4 vCPUs (AMD EPYC).", "Together these used 21 vCPU-minutes."]}}